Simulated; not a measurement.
{"fragment": "Co(C2H4)Cl", "formula": "CoC2H4Cl", "face": "Co(0001)", "about": "Part of a network of reactions for the thermal atomic layer deposition of Co on itself. The slab was cut from the crystal at rev-vdW-DF2's lattice (a = 2.478, c = 4.003 Å), and is 6.0 Å thick, with its lowest 50% of atoms held. It's a magnet in rev-vdW-DF2, with up to 1.7 μB on an atom, and the learned potentials that proposed its structures take no spin. In rev-vdW-DF2's tests of this slab with Cl, CO and an adatom, a finer k-mesh than the energies' moved an energy of adsorption by up to 0.02 eV (1.2%), a wider cell (where the site was the same) by 0.01 eV (0.7%), and more held layers by 0.02 eV (0.9%), where the percentages are of those energies' mean size. r²SCAN+rVV10 makes the clean slab a stronger magnet than rev-vdW-DF2 does (1.80 μB an atom against 1.67), and can stand apart on it: counted from CH₄ and H₂, it puts a C atom 0.67 eV higher, against at most 0.13 on the pure metals without spin.", "method": "Plane-wave PAW DFT. rev-vdW-DF2 made the structures and vibrations, from starts that learned potentials proposed, and r²SCAN+rVV10, optB88-vdW and RPBE are single points on those structures. optB88-vdW is close kin to rev-vdW-DF2, so their agreement shows little, and RPBE has no dispersion, so it binds large fragments too weakly. A star marks what is adsorbed. Each fragment is alone in its cell on a clean face, where a film that grows is crowded and rough. Energies are electronic, with no zero-point energy unless they say so. The slab is Co64, with its lowest 32 atoms held, in a cell of 0.85 nm² by 22.5 Å, with a dipole correction. Its k-mesh is 2×2 shifted for structures and 3×3 shifted for energies, which are extrapolated from a Gaussian smearing of 0.2 eV. Each energy had a search for lower electronic states. rev-vdW-DF2's also tested for a magnet, and the other methods have spin only where it found one. Free molecules and solids were relaxed in rev-vdW-DF2 too, in cells and meshes of their own, and each method has one cutoff for them and the slab. Atoms count as bonded within 1.22 times the sum of their covalent radii plus 0.1 Å, and hollows of different stacking aren't told apart. Wavenumbers are with the slab held still, so by the reduced mass the stretch of a bond to one of its atoms is too low, by up to about half where that atom is much the lighter.", "search": "The learned potential PET-MAD relaxed 112 starts, which were made by docking it at random sites. It then tried 64 changes to the lowest. Another learned potential relaxed 144 more starts. DFT relaxed 5 of the proposed structures.", "known_errors": ["Against 9 binding energies of H, O and small molecules on Ru, Rh and Ir, derived from measurements, the mean absolute error was 0.33 eV (29% of the mean size) in rev-vdW-DF2, 0.49 (43%) in r²SCAN+rVV10, 0.33 (29%) in optB88-vdW and 0.29 (25%) in RPBE. In rev-vdW-DF2, all of them were too strong. RPBE's error is mostly that of NH₃ and two alkanes, which it binds too weakly or not at all. In rev-vdW-DF2, 7 differences between them of over 0.2 eV (0.61 on average) were 25% off, and 100% had the right sign. So rev-vdW-DF2 missed our pass mark (0.2 eV and 25%, with differences under 50% off and 85% right in sign). Trends between faces are barely tested. No measured case had a halogen, a precursor or a large ligand, or was on Mo or a compound.", "In all 26 whole reactions that were checked against tabulated enthalpies (of metal halides, carbonyls and RuO₄), all four methods put the way from the gaseous precursor to the film too far uphill, by a mean 1.6 to 1.9 eV a molecule (47% to 57% of the mean size). Their spread doesn't show this error, and how it's shared among the steps is unknown.", "A random 75 early fragments were searched again, about three times as hard and from another seed. In rev-vdW-DF2 that found a state over 0.1 eV lower (3% of a mean formation energy) in 6 of them, by at most 0.8 eV. The larger ones among them had had about 50 to 65 starts on PET-MAD, where later ones have 112."], "first_starts_that_became_something_else_on_PET-MAD": {"Co(C2H4)* + Cl*": 15, "Co(CH2CH)Cl* + H*": 14, "Co(C2H2)Cl* + 2 H*": 3, "CoH2(CH2C)Cl*": 2, "others": 7}, "formation_energy_eV": {"reaction": "Co(solid) + 2 CH4(g) + HCl(g) → Co(C2H4)Cl* + 2.5 H2(g)", "rev-vdW-DF2": 0.58, "r²SCAN+rVV10": 0.55, "optB88-vdW": 0.58, "RPBE": 1.96, "range": "1.41 eV, 154% of their mean size (0.03 eV without RPBE)", "signs": "agree"}, "in_rev-vdW-DF2": {"bonded": "Co to 3 Co; C to 1 Co; C to 3 Co; Cl to 1 Co", "bonds_to_the_slab_Å": {"Co1–Co(s)": [2.23, 2.23, 2.51], "C2–Co(s)": [2.13], "C5–Co(s)": [2.06, 2.19, 2.19], "Cl8–Co(s)": [2.36]}, "own_bonds_Å": {"Co1–C2": 2.04, "C2–H3": 1.11, "C2–H4": 1.11, "C2–C5": 1.5, "C5–H6": 1.13, "C5–H7": 1.13, "Co1–Cl8": 2.2}, "bader_charge_e": -0.64, "bader_charges_e": {"Co1": 0.4, "C2": -0.28, "H3": 0.03, "H4": 0.03, "C5": -0.32, "H6": 0.02, "H7": 0.02, "Cl8": -0.54}, "work_function_eV": {"clean": 5.21, "with_it": 4.63}, "d_band_centre_of_the_bonded_atoms_when_clean_eV": -1.39, "moment_of_the_cell_μB": {"clean": 106.89, "with_it": 107.7}, "largest_move_of_a_slab_atom_Å": 0.16, "wavenumbers_cm-1": "48 91 101 143 153 215 243 246 306 368 405 604 673 852 953 1012 1083 1159 1278 1361 2660 2706 2870 2945", "poses_and_their_eV_above_it_on_the_structures_mesh": [["Co to 3 Co; C to 1 Co; C to 3 Co; Cl to 1 Co", 0.0], ["Co to 3 Co; C to 3 Co; C to 1 Co; Cl to 1 Co", 0.0], ["Co to 3 Co; C to 3 Co; C to 1 Co; Cl to 1 Co", 0.05]], "structure_Å": "Co1 0.00 0.00 1.74; C2 1.70 -0.98 2.29; H3 1.08 -1.68 2.88; H4 2.00 -0.09 2.88; C5 2.89 -1.67 1.68; H6 2.95 -2.75 1.99; H7 3.86 -1.18 1.99; Cl8 -1.80 1.03 2.49; Co(s) -0.83 -1.05 -0.04; Co(s) 1.68 -0.97 0.16; Co(s) 0.49 1.25 -0.04; Co(s) 4.15 -0.97 0.04; Co(s) 2.92 -3.11 0.04; Co(s) -2.03 1.17 0.15"}, "run_times": ["a search for a fragment's poses with the learned potential PET-MAD (72 atoms): 559 s on 16 vCPUs (AMD EPYC).", "relaxations with a learned potential, and not DFT (72 atoms): 26 s on one shared H100.", "rev-vdW-DF2 relaxation of a slab, 6 runs (64 to 72 atoms): 82 to 183 s each on 16 vCPUs (AMD EPYC, Intel Xeon).", "rev-vdW-DF2 single point on a slab, with a search for lower electronic states, 3 runs (64 to 72 atoms): 138 to 294 s each on 16 vCPUs (AMD EPYC, Intel Xeon).", "r²SCAN+rVV10 single point on a slab, with a search for lower electronic states, 2 runs (64 to 72 atoms): 241 to 307 s each on 16 vCPUs (AMD EPYC).", "optB88-vdW single point on a slab, with a search for lower electronic states, 2 runs (64 to 72 atoms): 277 to 364 s each on 16 vCPUs (Intel Xeon).", "RPBE single point on a slab, with a search for lower electronic states, 2 runs (64 to 72 atoms): 124 to 289 s each on 16 vCPUs (AMD EPYC, Intel Xeon).", "rev-vdW-DF2 force constants of an adsorbate by finite differences in the DFT code, 2 runs (72 atoms): 487 to 812 s each on 16 vCPUs (AMD EPYC)."]}